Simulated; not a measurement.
{"formula": "Li2Si", "space_group": "R-3m", "property": "orbital make-up of the electronic states", "method": {"name": "r²SCAN, with Löwdin's projections of the states", "program": "our DFT code", "known_error": "In our tests on 61 crystals, our DFT code and VASP agreed within 0.05 eV on a centre and 1 point on a share nine times in ten, but another choice of orbitals often changes a share by 10 to 60% of itself, and typically moves a centre by 0.1 eV, or by 0.3 for an early metal's d and 0.7 for a metal's p."}, "notes": ["Our DFT code projects the states on free atoms' orbitals, made orthogonal by Löwdin's method, and our own script averages over energy, so counts and shares are approximate.", "A shell's centre is the mean energy of the middle 80% of its filled states, over all its element's atoms, and its marks are the means around their 10% and 90% points. Its count includes its share of the bonds, so a formally empty shell has one too.", "Energies are from the Fermi level, and states are counted down to −17 eV. A shell may have gaps between its marks, so its centre is a mean and needn't be a level. Weight in a distant band can pull a mark far out, and the centre too.", "Densities of states are of both spins, and are converged to about 5%, except beside narrow peaks and in dips. Those at the Fermi level are averaged over about 0.1 eV, so beside a steep edge they take in its tail.", "The rest of the states lies in shells that aren't named, such as most elements' outer s, or in no orbital, as between the atoms. Most metals' empty p shells aren't projected on, so their neighbours' counts and shares take in part of that weight.", "The remaining notes are on the crystal's structure and ground state.", "A real form can lie above another if it is made at high pressure or temperature. DFT can also misrank two forms, as r²SCAN puts rutile above anatase, and hcp Co above bcc."], "caution": "The crystal's structure or ground state is in some doubt; see the notes after the results.", "values": {"filled_shells": {"Si 3p": {"electrons_per_atom": 3.6, "centre_eV": -2.31, "lower_mark_eV": -4.9, "upper_mark_eV": -0.8}}, "states_at_the_fermi_level_per_eV_per_atom": 0.17, "mean_states_per_eV_per_atom_in_ranges_from_the_fermi_level": {"−1.5 to 0 eV": 0.25, "−0.3 to 0 eV": 0.17, "0 to 0.3 eV": 0.18, "0 to 1.5 eV": 0.19}, "shares_at_the_fermi_level_percent": {"Si 3p": 82, "the rest": 18}, "states_at_the_fermi_level_per_eV_per_atom_of_its_element": {"Si 3p": 0.42}}, "structure": {"cell": {"a": 4.343, "c": 18.48}, "sites": [["Li", "6c", 0, 0, 0.1448], ["Li", "6c", 0, 0, 0.2949], ["Si", "6c", 0, 0, 0.4387]], "relaxed_in": "r²SCAN", "starting_structure": "a calculated one from the Materials Project"}, "ground_state": {"method": "r²SCAN", "program": "our DFT code", "energy_above_hull_meV_per_atom": 37, "magnetic_order": "none"}, "notes_on_the_results": {"notes": ["Within 1.5 eV of the Fermi level the density of states, per eV and atom and averaged over about 0.1 eV, is highest (0.49) at −1.35 eV. It stays above half of that from −2.73 to −0.98 eV, which reaches beyond those 1.5 eV. Within 1.5 eV of the Fermi level it is lowest (0.16) at −0.65 eV.", "The remaining notes are on the crystal's structure and ground state.", "Another structure of this formula, one from OQMD in space group C2/m, lies 32 meV per atom below the crystal."]}, "run_times": {"this_property": ["Our DFT code, r²SCAN single point with density of states (6 atoms, 10×10×10 k-mesh, 18×18×18 k-mesh for the density of states): 9 s on 16 vCPUs (AMD EPYC)."]}}